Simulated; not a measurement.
{"material": "amorphous SiO₂/largely crystalline HfO₂ with an oxide layer of V", "family": "dipole layers between amorphous silica and largely crystalline hafnia", "design": {"dopant": "V", "codopant": null, "share": 50}, "added_cations_1e14_per_cm2": {"V": 7.26}, "method": "Learned potentials made this structure. NEP89 quenched the two films, and PET-MAD relaxed them, and then, with every mass set to 25 u, melted the middle of the stack at 5000 K, held it at 3200 K for 4.5 ps, cooled it to 1400 K in 9 ps and then to 100 K, and relaxed it. r²SCAN at 500 eV (PAW, Γ point, dipole correction) then relaxed it for up to 12 steps, towards 0.12 eV/Å. Atoms tagged 0 stayed where the potentials put them, and those tagged 2 moved as one body. The undoped stacks' and crystalline oxides' values were calculated beforehand in the DFT code, with the same PAW files. A threshold shift is the vacuum step of a blank, which is the same stack with a layer of HfO₂, less this stack's.", "check_against_measurements": "This method missed its check: for six elements, differences between mean shifts were 0.32 V off, where 0.25 was allowed and predicting no change gives 0.44. That supports a large change's direction, and not its size. The other quantities are unchecked. No measured shift was compared for V.", "limits": "There is no silicon channel, gate metal or fixed charge, and the layer was put at the interface by hand. The potentials have no explicit long-range electrostatics. PET-MAD's energies favour large dipoles more than r²SCAN's do, so it probably exaggerates differences between layers. The slab's free faces can set its gap. The melt's height is fixed by an assumed volume for each oxide, which the added thickness mostly repeats.", "note": "This is one small glass. Its step scatters from glass to glass by 0.6 to 1.2 V, depending on the layer, so only the mean of many is a prediction. A state's shares are as the DFT code divides it among the atoms, and another division would give other shares.", "zero_of_the_shifts": "The blank only adds HfO₂ to HfO₂, which should shift nothing, yet its vacuum step lies 0.26 ± 0.05 V from that of the stack with no layer, for an unknown cause. So the zero of these shifts is unsure by about that much, and those from the blank were mostly more negative than the measured ones.", "threshold_shift_of_all_cells_V": {"mean": -0.254, "standard_error": 0.067, "cells": 125, "mean_from_the_stack_with_no_layer": 0.003}, "r2SCAN": {"vacuum_step_hafnia_less_silica_eV": -0.617, "slab_gap_eV": 1.578, "highest_filled_state_shares": {"Si": 0.0, "O": 0.95, "Hf": 0.05, "V": 0.0}, "lowest_empty_state_shares": {"Si": 0.01, "O": 0.26, "Hf": 0.01, "V": 0.72}, "threshold_shift_V": -1.405, "largest_force_left_eV_per_angstrom": 0.112, "dopants": {"V": {"effective_coordination_number": 3.65, "oxygen_bond_angstrom": 1.716, "share_of_its_oxygens_on_Si": 0.39, "share_of_its_oxygens_on_Hf": 0.25}}, "Si_O_Si_bridges": 41, "oxygens_on_one_Si": 14, "O_O_bonds": 0}, "structure_from_the_learned_potentials": {"cell_angstrom": [10.5, 10.5, 30.0], "elements": "Si O Si O Si O Si Si O O O Si O Si O O O Si O O O O Si O Si O O O O Si O O O O O O Si Si Si Si Si O O O O O Si O O O O O O O O O Si O O O Si Si O O O Si O Si O O Si Si O O Hf Hf O O Hf O Hf O O O O Hf Hf O Hf O Hf O O Hf O O O O O Hf O Hf O O O O Hf O O O O Hf O O Hf O O Hf Hf O O Hf O Hf Hf O Hf O O O Hf O O O Hf O O O O O O Hf Hf O O O O O O O O V V V O O O O V O V O O V O O O O V V O O", "tags": "0101000011111101111111011001100100101110100001111000001000010100110100101212211221211221122211122111212111112212111122111222121212212212221212221111111111111111111111111111", "positions_angstrom": [[3.743, 9.258, 7.268], [3.598, 2.202, 10.832], [0.996, 9.025, 6.427], [1.689, 2.349, 9.01], [5.669, 6.847, 7.434], [3.729, 0.395, 7.482], [1.188, 6.043, 6.107], [9.689, 3.949, 5.876], [7.693, 1.273, 13.58], [7.51, 7.111, 13.673], [4.56, 8.066, 14.815], [7.769, 1.764, 9.989], [1.748, 6.898, 9.913], [1.848, 5.336, 10.325], [6.398, 7.084, 8.859], [7.707, 7.73, 10.992], [5.289, 0.957, 12.448], [7.901, 2.741, 14.202], [0.388, 4.698, 9.908], [6.881, 9.422, 12.867], [3.471, 2.689, 13.38], [7.64, 0.541, 11.047], [3.985, 4.706, 6.229], [0.474, 1.01, 10.84], [0.146, 1.833, 9.472], [5.349, 4.508, 5.303], [6.988, 3.467, 7.136], [9.22, 2.531, 10.022], [0.388, 9.568, 12.739], [10.188, 5.199, 8.542], [9.614, 4.097, 7.503], [1.375, 7.822, 17.638], [8.946, 6.193, 8.826], [3.477, 3.138, 6.467], [2.125, 5.014, 11.887], [4.702, 2.614, 8.549], [3.788, 1.536, 12.282], [6.861, 7.895, 12.395], [3.25, 2.905, 9.452], [4.295, 1.884, 7.164], [6.846, 0.461, 12.465], [2.595, 9.152, 6.119], [4.532, 5.652, 7.479], [8.241, 4.316, 5.17], [0.747, 9.041, 8.037], [3.02, 4.507, 9.542], [8.156, 7.585, 15.085], [9.323, 2.888, 15.041], [5.298, 7.412, 12.269], [8.18, 1.117, 6.132], [0.695, 7.567, 5.76], [9.844, 1.242, 8.142], [0.072, 10.287, 5.938], [0.232, 5.026, 5.29], [1.636, 9.316, 10.515], [2.716, 5.594, 5.704], [6.854, 4.629, 5.985], [5.634, 1.477, 6.352], [7.288, 1.22, 8.543], [6.636, 3.075, 15.159], [9.772, 1.103, 6.49], [6.529, 3.265, 16.748], [5.046, 8.304, 6.932], [3.22, 8.6, 8.661], [7.374, 5.29, 10.597], [7.66, 6.636, 9.771], [6.85, 6.189, 6.495], [1.747, 8.39, 9.246], [0.929, 5.877, 7.718], [10.278, 2.436, 5.692], [1.288, 10.371, 11.647], [7.044, 1.832, 7.047], [6.93, 1.436, 20.362], [3.036, 3.095, 22.817], [5.294, 1.236, 19.228], [1.787, 6.587, 24.403], [5.891, 4.842, 24.827], [1.209, 10.116, 19.15], [2.692, 9.982, 20.67], [0.641, 4.838, 24.83], [1.788, 3.089, 24.403], [7.02, 4.48, 19.742], [8.286, 3.089, 22.817], [6.592, 6.933, 18.602], [0.088, 1.768, 17.247], [9.699, 8.337, 23.299], [7.038, 3.09, 24.404], [9.598, 6.36, 18.917], [2.859, 3.017, 20.742], [0.643, 8.338, 24.824], [4.45, 8.341, 23.299], [5.565, 10.091, 23.014], [6.618, 2.759, 10.571], [5.168, 4.925, 19.179], [6.55, 9.917, 18.401], [0.643, 1.34, 24.826], [8.285, 6.592, 22.817], [9.437, 1.369, 21.138], [0.275, 4.523, 17.093], [5.388, 8.37, 19.459], [3.084, 4.843, 24.775], [7.948, 5.74, 17.938], [0.313, 6.586, 23.014], [5.928, 2.001, 17.495], [1.58, 8.123, 20.567], [4.18, 6.682, 19.228], [8.051, 10.103, 20.762], [9.503, 8.653, 21.04], [0.316, 3.09, 23.013], [3.034, 10.089, 22.816], [4.274, 3.079, 19.201], [9.7, 4.838, 23.3], [4.25, 4.829, 21.097], [5.882, 4.662, 17.266], [0.238, 1.362, 19.473], [1.456, 3.018, 19.25], [8.335, 1.343, 24.775], [1.786, 10.088, 24.4], [10.452, 8.47, 19.279], [1.677, 4.802, 21.099], [4.197, 1.312, 21.092], [9.7, 1.34, 23.299], [5.892, 1.34, 24.829], [7.036, 6.59, 24.402], [8.173, 3.137, 20.726], [3.085, 8.34, 24.774], [2.79, 6.518, 20.717], [3.084, 1.341, 24.768], [6.659, 8.757, 20.835], [8.332, 4.841, 24.772], [4.45, 4.841, 23.3], [9.496, 4.624, 21.197], [8.335, 8.34, 24.775], [8.284, 10.091, 22.818], [0.264, 4.684, 19.624], [5.564, 3.09, 23.015], [3.035, 6.59, 22.817], [5.893, 8.342, 24.826], [7.413, 8.798, 15.911], [0.311, 10.089, 23.013], [1.09, 6.888, 15.442], [4.452, 1.34, 23.298], [7.038, 10.09, 24.404], [5.564, 6.592, 23.012], [3.859, 5.59, 14.058], [1.775, 5.834, 18.862], [8.1, 3.675, 17.188], [3.081, 5.558, 16.689], [2.634, 0.396, 12.383], [9.446, 3.087, 19.153], [7.882, 3.796, 12.976], [0.471, 8.442, 16.212], [9.8, 3.108, 16.725], [7.962, 9.827, 17.285], [9.668, 8.173, 14.721], [8.27, 6.339, 16.098], [1.223, 9.69, 15.598], [5.255, 4.416, 12.129], [2.794, 4.342, 13.394], [2.38, 7.787, 13.176], [0.607, 7.946, 13.438], [4.065, 8.334, 21.153], [1.594, 4.254, 14.41], [6.734, 4.104, 11.654], [10.474, 6.926, 12.434], [9.54, 8.727, 17.308], [8.191, 0.73, 16.607], [9.125, 10.272, 19.031], [1.618, 5.989, 17.031], [4.037, 7.274, 13.56], [1.672, 1.27, 20.975], [4.111, 10.045, 19.163]]}, "structure_after_r2SCAN": {"cell_angstrom": [10.5, 10.5, 30.0], "elements": "Si O Si O Si O Si Si O O O Si O Si O O O Si O O O O Si O Si O O O O Si O O O O O O Si Si Si Si Si O O O O O Si O O O O O O O O O Si O O O Si Si O O O Si O Si O O Si Si O O Hf Hf O O Hf O Hf O O O O Hf Hf O Hf O Hf O O Hf O O O O O Hf O Hf O O O O Hf O O O O Hf O O Hf O O Hf Hf O O Hf O Hf Hf O Hf O O O Hf O O O Hf O O O O O O Hf Hf O O O O O O O O V V V O O O O V O V O O V O O O O V V O O", "tags": "0101000011111101111111011001100100101110100001111000001000010100110100101212211221211221122211122111212111112212111122111222121212212212221212221111111111111111111111111111", "positions_angstrom": [[3.743, 9.258, 7.268], [3.56, 2.271, 10.83], [0.996, 9.025, 6.427], [1.678, 2.377, 8.98], [5.669, 6.847, 7.434], [3.729, 0.395, 7.482], [1.188, 6.043, 6.107], [9.689, 3.949, 5.876], [7.633, 1.295, 13.634], [7.485, 7.196, 13.677], [4.568, 8.068, 14.86], [7.763, 1.807, 9.978], [1.717, 6.93, 9.916], [1.846, 5.366, 10.307], [6.398, 7.084, 8.859], [7.683, 7.754, 10.992], [5.274, 1.045, 12.421], [7.817, 2.783, 14.218], [0.389, 4.708, 9.91], [6.806, 9.473, 12.82], [3.445, 2.749, 13.38], [7.647, 0.624, 11.074], [3.985, 4.706, 6.229], [0.474, 1.058, 10.828], [0.141, 1.863, 9.456], [5.349, 4.508, 5.303], [6.988, 3.467, 7.136], [9.213, 2.573, 9.992], [0.381, 9.64, 12.725], [10.188, 5.199, 8.542], [9.614, 4.097, 7.503], [1.302, 7.887, 17.642], [8.946, 6.193, 8.826], [3.477, 3.138, 6.467], [2.147, 5.062, 11.864], [4.702, 2.614, 8.549], [3.767, 1.606, 12.275], [6.821, 7.936, 12.389], [3.234, 2.938, 9.431], [4.295, 1.884, 7.164], [6.817, 0.52, 12.469], [2.595, 9.152, 6.119], [4.532, 5.652, 7.479], [8.241, 4.316, 5.17], [0.747, 9.041, 8.037], [3.004, 4.542, 9.499], [8.12, 7.698, 15.086], [9.22, 2.957, 15.074], [5.26, 7.437, 12.285], [8.18, 1.117, 6.132], [0.695, 7.567, 5.76], [9.844, 1.242, 8.142], [0.072, 10.287, 5.938], [0.232, 5.026, 5.29], [1.655, 9.365, 10.511], [2.716, 5.594, 5.704], [6.854, 4.629, 5.985], [5.634, 1.477, 6.352], [7.288, 1.22, 8.543], [6.527, 3.164, 15.123], [9.772, 1.103, 6.49], [6.407, 3.39, 16.712], [5.046, 8.304, 6.932], [3.22, 8.6, 8.661], [7.379, 5.315, 10.604], [7.663, 6.653, 9.773], [6.85, 6.189, 6.495], [1.745, 8.42, 9.255], [0.929, 5.877, 7.718], [10.278, 2.436, 5.692], [1.292, 10.425, 11.637], [7.044, 1.832, 7.047], [6.76, 1.539, 20.322], [2.857, 3.192, 22.782], [5.134, 1.339, 19.179], [1.608, 6.684, 24.369], [5.711, 4.939, 24.793], [1.047, 10.208, 19.128], [2.539, 10.081, 20.633], [0.461, 4.935, 24.795], [1.608, 3.186, 24.369], [6.862, 4.585, 19.678], [8.106, 3.186, 22.783], [6.507, 7.125, 18.521], [-0.039, 1.842, 17.25], [9.52, 8.434, 23.265], [6.858, 3.187, 24.369], [9.484, 6.479, 18.892], [2.696, 3.115, 20.715], [0.464, 8.435, 24.789], [4.27, 8.438, 23.264], [5.385, 10.188, 22.979], [6.594, 2.807, 10.516], [4.995, 4.987, 19.122], [6.389, 10.046, 18.32], [0.463, 1.437, 24.792], [8.105, 6.69, 22.782], [9.264, 1.472, 21.093], [0.163, 4.599, 17.068], [5.235, 8.488, 19.381], [2.904, 4.94, 24.741], [7.807, 5.866, 17.929], [0.134, 6.683, 22.979], [5.806, 2.143, 17.482], [1.419, 8.202, 20.525], [4.07, 6.771, 19.187], [7.882, 10.209, 20.741], [9.33, 8.757, 21.0], [0.136, 3.187, 22.979], [2.854, 10.186, 22.781], [4.092, 3.17, 19.151], [9.521, 4.935, 23.266], [4.087, 4.917, 21.047], [5.75, 4.794, 17.211], [0.09, 1.454, 19.457], [1.29, 3.114, 19.243], [8.155, 1.44, 24.74], [1.607, 10.185, 24.366], [10.304, 8.544, 19.266], [1.513, 4.906, 21.088], [4.031, 1.409, 21.048], [9.521, 1.437, 23.265], [5.712, 1.437, 24.794], [6.856, 6.688, 24.368], [8.007, 3.232, 20.682], [2.905, 8.437, 24.739], [2.661, 6.618, 20.683], [2.905, 1.438, 24.734], [6.466, 8.9, 20.776], [8.152, 4.938, 24.737], [4.27, 4.938, 23.266], [9.318, 4.711, 21.151], [8.156, 8.437, 24.741], [8.105, 10.188, 22.784], [0.116, 4.782, 19.621], [5.384, 3.187, 22.98], [2.855, 6.687, 22.782], [5.713, 8.44, 24.792], [7.385, 8.934, 15.871], [0.132, 10.186, 22.979], [0.99, 6.931, 15.46], [4.273, 1.437, 23.263], [6.859, 10.187, 24.37], [5.384, 6.689, 22.978], [3.829, 5.62, 14.071], [1.667, 5.898, 18.852], [7.967, 3.796, 17.15], [2.97, 5.594, 16.678], [2.634, 0.45, 12.372], [9.288, 3.183, 19.094], [7.825, 3.785, 12.943], [0.43, 8.52, 16.216], [9.672, 3.194, 16.764], [7.858, 9.968, 17.284], [9.636, 8.267, 14.697], [8.22, 6.459, 16.106], [1.227, 9.704, 15.522], [5.21, 4.456, 12.079], [2.759, 4.39, 13.392], [2.371, 7.862, 13.24], [0.588, 8.039, 13.467], [3.897, 8.431, 21.099], [1.524, 4.301, 14.365], [6.695, 4.129, 11.629], [10.475, 7.001, 12.465], [9.504, 8.902, 17.245], [8.042, 0.89, 16.627], [8.937, 10.344, 18.984], [1.513, 6.048, 17.033], [4.018, 7.309, 13.597], [1.507, 1.363, 20.951], [3.944, 10.154, 19.114]]}, "run_times": ["melt and quench of 2 cells with the learned potential PET-MAD, 64 runs (172 atoms): 2,081 to 5,936 s each on 4 vCPUs (AMD EPYC, Intel Xeon).", "r²SCAN relaxation, 128 runs (172 atoms): 104 to 733 s each on 16 vCPUs (AMD EPYC, Intel Xeon).", "HSE06 single point, 4 runs (172 atoms): 557 to 805 s each on 16 vCPUs (AMD EPYC)."]}